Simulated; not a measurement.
{"formula": "CaYCuSe3", "space_group": "Cmcm", "property": "lattice thermal conductivity", "of": {"temperature_K": 300}, "method": {"name": "harmonic phonons by finite displacements in r²SCAN", "program": "Our DFT code for the forces and phonopy 4.13 for the interpolation, with our own scripts for the force constants and sums", "known_error": "In our tests of r²SCAN, 11 of 136 crystals with a measured structure had an imaginary mode, and in 7 crystals whose lowest mode was at 20i to 73i cm⁻¹, VASP's lay within 9 cm⁻¹ of it."}, "notes": ["Wavevectors q are in the reciprocal axes of the conventional cell. After ≡ comes the shortest equivalent one.", "The remaining notes are on the crystal's structure and ground state.", "r²SCAN puts Cu's and Ag's filled d levels too high, so such a compound's gap is typically 0.6 to 1.1 eV too narrow, and can close."], "caution": "Some of these results are doubtful; see the notes after them.", "values": {"conductivity_W_per_m_K": null}, "structure": {"cell": {"a": 3.994, "b": 13.166, "c": 10.63}, "sites": [["Ca", "4c", 0, 0.2432, 0.25], ["Y", "4a", 0, 0, 0], ["Cu", "4c", 0, 0.5245, 0.25], ["Se", "4c", 0, 0.9126, 0.25], ["Se", "8f", 0, 0.3579, 0.5735]], "relaxed_in": "r²SCAN", "starting_structure": "a calculated one, made by putting other elements into a structure from the Materials Project or the Crystallography Open Database and relaxing it with the learned potential PET-OMat"}, "ground_state": {"method": "r²SCAN", "program": "our DFT code", "energy_above_hull_meV_per_atom": 0, "magnetic_order": "none"}, "notes_on_the_results": {"notes": ["No conductivity was calculated, since the Boltzmann equation needs every phonon to be real.", "There are imaginary modes at 1 of the 6 wavevectors that were calculated. The lowest calculated mode is 20i cm⁻¹ at the zone-boundary point q = (1, 0, 0) ≡ (0, 1, 0). It has 51% of its kinetic energy on Se, 21% on Y and 20% on Ca, and moves the atoms mostly along c. Ca moves furthest. So the crystal would probably distort at 0 K, unless zero-point motion prevents it. Heat can make such a structure stable, which harmonic phonons can't show."]}, "run_times": {"this_property": ["Our DFT code, r²SCAN single point (12 atoms, 96 k-points): 18 s on 4 vCPUs (AMD EPYC).", "Our DFT code, r²SCAN single point, 55 runs: from 11 s (12 atoms, 96 k-points) to 44 s (24 atoms, 48 k-points) on 16 vCPUs (AMD EPYC), summing to 25 min.", "Our DFT code, r²SCAN DFPT permittivity and Born charges with their ground state (12 atoms, 81 k-points, 192-point k-mesh for the density and further k-points of its own for the field's response): 5.7 min on 4 vCPUs (Intel Xeon 6975P-C).", "phonopy, phonon spectrum and thermal properties from given force constants (12 atoms): 3 s on 4 vCPUs (AMD EPYC).", "phonopy, phonon density of states from given force constants (12 atoms): 2 s on 4 vCPUs (AMD EPYC).", "Together these used 7.0 vCPU-hours."]}}